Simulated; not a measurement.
{"series": "Guests put into the same voids of amorphous W₃₉Si₂₃N₃₈, in which only the guest changes", "guest": "Ga", "host": "amorphous W₃₉Si₂₃N₃₈", "what": "One extra Ga atom, put in turn into each cell's roomiest void and the roomiest that lies 4.5 Å or more from that, and the lowest way that was found out of the place in which it comes to rest. That can be the site of a host atom, which it has pushed away. These are single hops, often uphill or with neighbours moving too, and not a path across the film.", "method": "Plane-wave PAW DFT in our DFT code, in neutral cells at the host's own lattice, with a Gaussian smearing of 0.1 eV and no vibrational terms. r²SCAN relaxed the atoms to about 0.025 eV/Å, and ran climbing-image elastic bands to 0.06, at the one k-point (¼, ¼, ¼) and without the program's default test that a top has only one unstable direction. Its energies are single points with a search for lower electronic states, on a shifted 2×2×2 mesh, with a smooth cutoff centred on 510 eV, and are extrapolated to no smearing. PBEsol and RPBE have the same structures, scaled to the host's volume in that functional, with no relaxation or search of their own, so a very low barrier can come out negative. They start from r²SCAN's state, or for a foreign guest from V to Ni afresh, with a moment on it.", "search": "The learned potential PET-MAD-S 1.6 let the guest fall, up to six times, to any lower state that it found within 2 Å or behind a barrier under 0.3 eV. It then pulled it in up to 16 directions until it rested in a well 2 Å or more away, and relaxed up to six of those paths. r²SCAN ran up to four of the lowest. From r²SCAN's start, another learned potential then made bands to up to 32 points around the guest, and r²SCAN ran up to three of the lowest. Where r²SCAN met a lower start, both searches proposed again from there, for up to six rounds in all. r²SCAN's lowest band from the last start that moves the guest 1.8 Å or more is given, with any that ends in a well preferred.", "definitions": "The solution energy is the cell's with the guest, less the host's and that of an atom of the guest's element. Where the host relaxed to a lower state once the guest was taken out, that state is the reference (host_settled_by_eV). The barrier is the path's top over its start, and the top over the element is the sum of those two. Any settling of the glass along the path counts in its top and end. An element's reference is its crystal, relaxed in each functional: orthorhombic (α) Ga. A rate is (kT/h) exp(−barrier/kT), with that prefactor assumed, for a guest that is already at the start. It ignores the hop back, and so is no rate of diffusion. Neighbours lie within 0.45 Å of the sum of the two covalent radii. Charges and volumes are Bader's, and are null where the program warned of unstable basins at or beside the guest, and for Be, whose charges proved erratic. Moments are Hirshfeld's, and in a host that is otherwise no magnet a small one on the cell alone may be an artefact. atoms_near lists those within 3.6 Å of the guest, by their x, y and z from it in Å. band is at the one k-point, and gives each image's distance of the guest from its start in Å, and its energy in eV. Of the other bands, an unfinished one was usually stopped as too high, so its top is no saddle, and one to no well ends under 0.05 eV below its top. band's_warnings are the program's own codes. estimated_change_at_a_relaxed_volume_eV comes from the pressures and the bulk modulus, and isn't included in any value.", "lab_check": "This missed its check. It rests on three loose measurements of Cu's activation energy, with a mark of 25% on average. The last probably includes the energy of solution, and our mean top over the element is 58% under it. We found no value that we could use for amorphous Ta–N, Ta–Si–N, Ti–Si–N, W–N or a carbide. In 32 scored cases in metallic glasses the same barrier was on average 53% off, and too low in all. So these single hops' barriers and rates shouldn't be taken for those of long-range diffusion. No solution energy was checked.", "known_errors": "Sites differ, so in nitrides and carbides a case's mean solution energy has a standard error of about 0.24 eV (34% of its typical size), and its mean barrier one of 0.23 eV (18%). In other hosts those are 0.16 eV (26%) and 0.18 eV (16%). A missed path leaves a barrier too high, and a missed site leaves a solution energy too high and usually its barrier too low. A settling of the glass that no run exposed counts as binding, and leaves a solution energy too low. The later rounds of the search lowered the first round's top by over 0.1 eV in 161 of 791 voids. In 5% of hops the motion across the top is chiefly the host's, so the barrier of the guest's own step may differ. In 15 cases, a search twice as hard from another seed moved 90 solution energies by a mean of 0.24 eV (31% of their mean size): 22 down and 14 up by over 0.1 eV, and at worst by 2.0. It moved 88 barriers by a mean of 0.29 eV (22% of their mean size): 22 down and 24 up by over 0.1 eV, and at worst by 2.5. It moved those 15 cases' mean barriers by a mean of 0.16 eV (12% of their mean size). Going from the one k-point to the mesh moved 1309 barriers of voids and vacancies by a mean of 0.05 eV (5% of their mean size), and a 3×3×3 mesh then moved 16 voids' barriers by a mean of 0.02 eV (1% of their mean size). VASP's r²SCAN, on the same structures, differed from 23 barriers by a mean of 0.005 eV (0.5% of their mean size). The test of a top's order left 13 voids' barriers unchanged, 12 of them in metallic glasses. Three more, in trial cells of nitrides, gave no comparison, as the repeat found a lower start. No larger cell was tried.", "the_host": {"cells": "3 periodic cells with no surface, chosen from four or five for a low energy and no strong Bragg peak, though so small a cell can be partly ordered or demixed. Learned potentials quenched them from the melt (NEP89, under 1 GPa, at about 7 and 30 K/ps), with springs to keep hot anions from pairing. The learned PET-MAD-S 1.6 annealed each briefly and kept whichever of 330 or more local disturbances, swaps of unlike atoms among them, lowered it, and r²SCAN relaxed it to about zero stress. Such a glass can still settle further, and a deposited film can be more porous, less pure or crystalline.", "atoms_in_a_cell": {"N": 43, "Si": 26, "W": 43}, "in_r²SCAN_without_spin": {"density_g_cm3": 10.99, "one_cell's_rough_bulk_modulus_GPa": 190, "states_at_the_Fermi_level_per_eV_and_atom": 0.27, "mean_Bader_charges_e": {"N": -1.89, "Si": 1.61, "W": 0.91}}}, "over_the_voids": {"solution_energy_eV": {"count": 6, "r²SCAN's_range": [-0.32], "r²SCAN's_standard_error": 0.17, "methods'_agreement_beyond_0.05_eV": {"on_each_member's_sign": {"agree": 5}, "on_each_pair's_order": {"agree": 12, "disagree": 3}}}, "barrier_eV": {"count": 6, "r²SCAN's_range": [0.19, 2.15], "r²SCAN's_standard_error": 0.31, "methods'_agreement_beyond_0.05_eV": {"on_each_member's_sign": {"agree": 6, "disagree": 0}, "on_each_pair's_order": {"agree": 14}}}, "top_over_the_element_eV": {"count": 6, "r²SCAN's_range": [0.6, 1.84], "r²SCAN's_standard_error": 0.22, "methods'_agreement_beyond_0.05_eV": {"on_each_member's_sign": {"agree": 6, "disagree": 0}, "on_each_pair's_order": {"agree": 13, "disagree": 0}}}}, "voids": [{"cell": 1, "solution_energy_eV": {"r²SCAN": -0.25, "PBEsol": -0.65, "RPBE": -0.26}, "end_over_start_eV": {"PBEsol": 1.86, "RPBE": 1.62}, "log10_of_the_hop's_rate_per_s": {"100 °C": {"r²SCAN": -14.1, "PBEsol": -14.3, "RPBE": -11.6, "spread": 2.7}, "400 °C": {"r²SCAN": -1.8, "PBEsol": -1.9, "RPBE": -0.4, "spread": 1.5}}, "in_r²SCAN": {"start's_distance_from_the_void_Å": 1.3, "at_the_start": {"neighbours": {"N": {"count": 2, "shortest_Å": 2.02, "mean_Å": 2.13}, "Si": {"count": 2, "shortest_Å": 2.42, "mean_Å": 2.57}, "W": {"count": 5, "shortest_Å": 2.77, "mean_Å": 2.98}}, "charge_e": 0.7, "volume_Å³": 13.3, "moment_μB": 0.0}, "host_atoms_displaced_over_1_Å_at_the_start": {"N": 2, "Si": 2, "W": 1}, "rise_in_the_cell's_pressure_on_insertion_GPa": 1.08, "estimated_change_at_a_relaxed_volume_eV": {"solution_energy": -0.05, "barrier": -0.13}, "at_the_top": {"neighbours": {"N": {"count": 2, "shortest_Å": 1.85, "mean_Å": 2.08}, "Si": {"count": 2, "shortest_Å": 2.34, "mean_Å": 2.48}, "W": {"count": 4, "shortest_Å": 2.58, "mean_Å": 2.89}}, "charge_e": 0.56, "volume_Å³": 13.3, "moment_μB": 0.0}, "moving_most_across_the_top": "the guest", "at_the_end": {"neighbours": {"N": {"count": 2, "shortest_Å": 1.98, "mean_Å": 2.02}, "Si": {"count": 3, "shortest_Å": 2.37, "mean_Å": 2.57}, "W": {"count": 4, "shortest_Å": 2.58, "mean_Å": 2.7}}, "charge_e": 0.54, "volume_Å³": 12.0, "moment_μB": 0.0}, "jump_Å": 3.54, "neighbours_left_behind": 7, "other_atoms_that_moved_over_1_Å": [], "band": [[0.0, 0.0], [0.6, 0.26], [1.1, 0.98], [1.7, 0.81], [1.9, 0.78], [2.1, 1.08], [2.5, 1.61], [3.1, 2.0], [3.4, 1.88], [3.5, 1.83]], "other_bands'_tops_eV": ["2.73", "3.80 (unfinished)", "3.98 (unfinished)", "4.00 (unfinished)"], "moved_with_spin": false, "rise_in_the_cell's_pressure_from_start_to_top_GPa": 1.31}}, {"cell": 1, "solution_energy_eV": {"r²SCAN": 0.0, "PBEsol": -0.3, "RPBE": 0.18}, "barrier_eV": {"r²SCAN": 0.84, "PBEsol": 1.01, "RPBE": 0.68}, "top_over_the_element_eV": {"r²SCAN": 0.84, "PBEsol": 0.71, "RPBE": 0.86}, "end_over_start_eV": {"r²SCAN": 0.38, "PBEsol": 0.47, "RPBE": 0.32}, "log10_of_the_hop's_rate_per_s": {"100 °C": {"r²SCAN": 1.6, "PBEsol": -0.8, "RPBE": 3.7, "spread": 4.5}, "400 °C": {"r²SCAN": 6.9, "PBEsol": 5.6, "RPBE": 8.1, "spread": 2.5}}, "in_r²SCAN": {"start's_distance_from_the_void_Å": 2.8, "at_the_start": {"neighbours": {"N": {"count": 3, "shortest_Å": 1.99, "mean_Å": 2.07}, "Si": {"count": 1, "shortest_Å": 2.68, "mean_Å": 2.68}, "W": {"count": 3, "shortest_Å": 2.61, "mean_Å": 3.03}}, "charge_e": 0.97, "volume_Å³": 13.1, "moment_μB": 0.0}, "host_atoms_displaced_over_1_Å_at_the_start": {"Si": 1}, "rise_in_the_cell's_pressure_on_insertion_GPa": 0.77, "estimated_change_at_a_relaxed_volume_eV": {"solution_energy": -0.03, "barrier": -0.09}, "at_the_top": {"neighbours": {"N": {"count": 2, "shortest_Å": 1.95, "mean_Å": 2.07}, "Si": {"count": 1, "shortest_Å": 2.46, "mean_Å": 2.46}, "W": {"count": 2, "shortest_Å": 2.65, "mean_Å": 2.97}}, "charge_e": 0.7, "volume_Å³": 14.9, "moment_μB": 0.0}, "moving_most_across_the_top": "the guest", "at_the_end": {"neighbours": {"N": {"count": 2, "shortest_Å": 1.88, "mean_Å": 1.94}, "Si": {"count": 1, "shortest_Å": 2.44, "mean_Å": 2.44}, "W": {"count": 2, "shortest_Å": 2.65, "mean_Å": 2.88}}, "charge_e": 0.77, "volume_Å³": 13.8, "moment_μB": 0.0}, "jump_Å": 2.71, "neighbours_left_behind": 6, "other_atoms_that_moved_over_1_Å": [], "band": [[0.0, 0.0], [0.9, 0.27], [1.1, 0.1], [1.1, 0.23], [1.9, 0.45], [2.5, 0.78], [2.7, 0.63], [2.7, 0.4]], "other_bands'_tops_eV": ["3.14 (unfinished)", "3.80 (unfinished)", "2.74 (unfinished)"], "moved_with_spin": false, "rise_in_the_cell's_pressure_from_start_to_top_GPa": 1.07}}, {"cell": 2, "solution_energy_eV": {"r²SCAN": 0.41, "PBEsol": 0.2, "RPBE": 0.59}, "barrier_eV": {"r²SCAN": 0.19, "PBEsol": 0.22, "RPBE": 0.16}, "top_over_the_element_eV": {"r²SCAN": 0.6, "PBEsol": 0.42, "RPBE": 0.75}, "end_over_start_eV": {"r²SCAN": 0.04, "PBEsol": 0.01, "RPBE": -0.01}, "log10_of_the_hop's_rate_per_s": {"100 °C": {"r²SCAN": 10.3, "PBEsol": 9.9, "RPBE": 10.8, "spread": 0.9}, "400 °C": {"r²SCAN": 11.7, "PBEsol": 11.5, "RPBE": 12.0, "spread": 0.5}}, "in_r²SCAN": {"start's_distance_from_the_void_Å": 0.5, "at_the_start": {"neighbours": {"N": {"count": 2, "shortest_Å": 1.96, "mean_Å": 2.05}, "Si": {"count": 1, "shortest_Å": 2.39, "mean_Å": 2.39}}, "charge_e": 0.99, "volume_Å³": 13.8, "moment_μB": 0.0, "cell's_moment_μB": 0.5, "atoms_near": "N -0.09 0.52 -1.89; N 1.29 0.54 1.63; Si -0.13 -2.36 0.33; N 0.22 2.70 -0.34; N -2.77 -0.58 0.13; Si 0.66 -0.83 2.67; Si 0.73 -0.58 -2.95; Si -1.58 1.28 -2.43; Si -2.93 1.13 0.46; Si 2.89 -0.43 1.26; N -1.91 2.09 1.45; N 2.26 -0.84 -2.20; W 1.14 2.34 -2.07; Si -0.59 3.09 1.11; N -1.01 -0.95 3.05; Si 1.83 2.22 2.04; N -2.77 1.84 -1.17; Si -2.68 -1.93 1.33"}, "host_atoms_displaced_over_1_Å_at_the_start": {}, "rise_in_the_cell's_pressure_on_insertion_GPa": 0.28, "estimated_change_at_a_relaxed_volume_eV": {"solution_energy": 0.0, "barrier": -0.02}, "at_the_top": {"neighbours": {"N": {"count": 2, "shortest_Å": 1.92, "mean_Å": 1.96}, "Si": {"count": 1, "shortest_Å": 2.27, "mean_Å": 2.27}, "W": {"count": 1, "shortest_Å": 3.13, "mean_Å": 3.13}}, "charge_e": 0.8, "volume_Å³": 14.7, "moment_μB": 0.0, "cell's_moment_μB": 0.6}, "moving_most_across_the_top": "the guest", "at_the_end": {"neighbours": {"N": {"count": 2, "shortest_Å": 2.02, "mean_Å": 2.04}, "Si": {"count": 1, "shortest_Å": 2.34, "mean_Å": 2.34}, "W": {"count": 2, "shortest_Å": 2.73, "mean_Å": 2.8}}, "charge_e": 0.78, "volume_Å³": 13.3, "moment_μB": 0.0, "cell's_moment_μB": 0.6}, "jump_Å": 1.96, "neighbours_left_behind": 1, "other_atoms_that_moved_over_1_Å": [], "band": [[0.0, 0.0], [0.3, 0.06], [0.7, 0.1], [1.1, 0.16], [1.4, 0.22], [1.7, 0.15], [2.0, 0.08]], "other_bands'_tops_eV": ["2.17 (unfinished)", "2.39 (unfinished)", "2.81 (unfinished)"], "moved_with_spin": false, "rise_in_the_cell's_pressure_from_start_to_top_GPa": 0.67}}, {"cell": 2, "solution_energy_eV": {"r²SCAN": -0.32, "PBEsol": -0.65, "RPBE": -0.09}, "barrier_eV": {"r²SCAN": 2.15, "PBEsol": 2.27, "RPBE": 1.99}, "top_over_the_element_eV": {"r²SCAN": 1.84, "PBEsol": 1.62, "RPBE": 1.9}, "end_over_start_eV": {"r²SCAN": 1.82, "PBEsol": 2.02, "RPBE": 1.73}, "log10_of_the_hop's_rate_per_s": {"100 °C": {"r²SCAN": -16.2, "PBEsol": -17.8, "RPBE": -14.0, "spread": 3.8}, "400 °C": {"r²SCAN": -3.0, "PBEsol": -3.9, "RPBE": -1.8, "spread": 2.1}}, "in_r²SCAN": {"start's_distance_from_the_void_Å": 1.1, "at_the_start": {"neighbours": {"N": {"count": 2, "shortest_Å": 2.05, "mean_Å": 2.13}, "Si": {"count": 1, "shortest_Å": 2.53, "mean_Å": 2.53}, "W": {"count": 5, "shortest_Å": 2.58, "mean_Å": 2.77}}, "charge_e": 0.53, "volume_Å³": 12.9, "moment_μB": 0.0}, "host_atoms_displaced_over_1_Å_at_the_start": {}, "rise_in_the_cell's_pressure_on_insertion_GPa": 0.52, "estimated_change_at_a_relaxed_volume_eV": {"solution_energy": -0.01, "barrier": -0.05}, "at_the_top": {"neighbours": {"N": {"count": 1, "shortest_Å": 1.93, "mean_Å": 1.93}, "W": {"count": 5, "shortest_Å": 2.5, "mean_Å": 2.66}}, "charge_e": 0.53, "volume_Å³": 12.6, "moment_μB": 0.0}, "moving_most_across_the_top": "the guest", "at_the_end": {"neighbours": {"N": {"count": 3, "shortest_Å": 1.96, "mean_Å": 2.09}, "W": {"count": 6, "shortest_Å": 2.52, "mean_Å": 2.74}}, "charge_e": 0.7, "volume_Å³": 11.6, "moment_μB": 0.0}, "jump_Å": 2.71, "neighbours_left_behind": 7, "other_atoms_that_moved_over_1_Å": ["W 1.1"], "band": [[0.0, 0.0], [0.1, 0.58], [0.1, 0.81], [0.3, 0.87], [1.2, 1.16], [2.1, 2.05], [2.7, 1.73]], "other_bands'_tops_eV": ["2.05", "3.19 (unfinished)", "3.19 (unfinished)"], "moved_with_spin": false, "rise_in_the_cell's_pressure_from_start_to_top_GPa": 0.93}}, {"cell": 3, "doubts": ["Some of these results are doubtful; see the notes after them."], "barrier_eV": {"PBEsol": 0.95, "RPBE": 0.86}, "end_over_start_eV": {"PBEsol": 0.7, "RPBE": 0.72}, "log10_of_the_hop's_rate_per_s": {"100 °C": {"r²SCAN": -0.6, "PBEsol": 0.1, "RPBE": 1.2, "spread": 1.8}, "400 °C": {"r²SCAN": 5.7, "PBEsol": 6.0, "RPBE": 6.7, "spread": 1.0}}, "host_settled_by_eV": {"r²SCAN": 0.65}, "in_r²SCAN": {"start's_distance_from_the_void_Å": 1.1, "at_the_start": {"neighbours": {"N": {"count": 2, "shortest_Å": 1.86, "mean_Å": 1.94}, "Si": {"count": 1, "shortest_Å": 2.62, "mean_Å": 2.62}, "W": {"count": 3, "shortest_Å": 2.5, "mean_Å": 2.9}}, "charge_e": 0.98, "volume_Å³": 13.5, "moment_μB": 0.0}, "host_atoms_displaced_over_1_Å_at_the_start": {}, "rise_in_the_cell's_pressure_on_insertion_GPa": 1.21, "estimated_change_at_a_relaxed_volume_eV": {"solution_energy": -0.06, "barrier": -0.01}, "at_the_top": {"neighbours": {"N": {"count": 2, "shortest_Å": 2.0, "mean_Å": 2.01}, "W": {"count": 2, "shortest_Å": 2.56, "mean_Å": 2.63}}, "charge_e": 0.98, "volume_Å³": 13.3, "moment_μB": 0.0}, "moving_most_across_the_top": "N, 2.4 Å from the guest", "at_the_end": {"neighbours": {"N": {"count": 4, "shortest_Å": 1.91, "mean_Å": 1.99}, "W": {"count": 4, "shortest_Å": 2.73, "mean_Å": 2.9}}, "charge_e": 1.6, "volume_Å³": 9.3, "moment_μB": 0.0}, "jump_Å": 2.03, "neighbours_left_behind": 3, "other_atoms_that_moved_over_1_Å": [], "band": [[0.0, 0.0], [0.8, 0.73], [1.4, 0.83], [1.5, 1.05], [1.4, 0.56], [1.4, 0.62], [1.5, 0.99], [1.5, 0.94], [2.0, 0.9]], "band's_warnings": ["neb_end_point"], "other_bands'_tops_eV": ["1.41 (unfinished)", "1.45 (unfinished)", "2.27 (unfinished)", "2.42 (unfinished)", "3.73 (unfinished)"], "proposed_paths_that_gave_no_band": 1, "moved_with_spin": false, "rise_in_the_cell's_pressure_from_start_to_top_GPa": 0.1}, "notes_on_the_results": {"doubts": ["The host settled by 0.7 eV around this guest, so its cell is no longer quite the one that other guests met."]}}, {"cell": 3, "solution_energy_eV": {"r²SCAN": -0.07, "RPBE": -0.24}, "barrier_eV": {"r²SCAN": 1.74, "PBEsol": 1.78, "RPBE": 1.56}, "top_over_the_element_eV": {"r²SCAN": 1.67, "PBEsol": 1.02}, "end_over_start_eV": {"r²SCAN": 1.64, "PBEsol": 1.78, "RPBE": 1.51}, "log10_of_the_hop's_rate_per_s": {"100 °C": {"r²SCAN": -10.6, "PBEsol": -11.2, "RPBE": -8.2, "spread": 3.0}, "400 °C": {"r²SCAN": 0.1, "PBEsol": -0.2, "RPBE": 1.5, "spread": 1.7}}, "in_r²SCAN": {"start's_distance_from_the_void_Å": 1.4, "at_the_start": {"neighbours": {"N": {"count": 1, "shortest_Å": 2.02, "mean_Å": 2.02}, "W": {"count": 4, "shortest_Å": 2.62, "mean_Å": 2.84}}, "charge_e": 0.47, "volume_Å³": 15.0, "moment_μB": 0.0}, "host_atoms_displaced_over_1_Å_at_the_start": {"N": 1, "Si": 1, "W": 1}, "rise_in_the_cell's_pressure_on_insertion_GPa": 2.26, "estimated_change_at_a_relaxed_volume_eV": {"solution_energy": -0.12, "barrier": -0.21}, "at_the_top": {"neighbours": {"N": {"count": 2, "shortest_Å": 2.12, "mean_Å": 2.25}, "Si": {"count": 1, "shortest_Å": 2.36, "mean_Å": 2.36}, "W": {"count": 4, "shortest_Å": 2.52, "mean_Å": 2.76}}, "charge_e": 0.47, "volume_Å³": 13.5, "moment_μB": 0.0}, "moving_most_across_the_top": "the guest", "at_the_end": {"neighbours": {"N": {"count": 2, "shortest_Å": 2.04, "mean_Å": 2.12}, "Si": {"count": 1, "shortest_Å": 2.37, "mean_Å": 2.37}, "W": {"count": 4, "shortest_Å": 2.56, "mean_Å": 2.69}}, "charge_e": 0.49, "volume_Å³": 13.2, "moment_μB": 0.0}, "jump_Å": 3.99, "neighbours_left_behind": 5, "other_atoms_that_moved_over_1_Å": ["Si 1.6"], "band": [[0.0, 0.0], [0.7, 0.28], [1.4, 0.29], [1.5, -0.05], [1.5, -0.01], [1.8, 0.11], [2.1, 0.66], [2.4, 0.88], [2.9, 1.26], [3.6, 1.73], [4.0, 1.63]], "band's_warnings": ["neb_end_point"], "other_bands'_tops_eV": ["3.31 (unfinished)", "4.12 (unfinished)", "7.33 (unfinished)"], "proposed_paths_that_gave_no_band": 1, "moved_with_spin": false, "rise_in_the_cell's_pressure_from_start_to_top_GPa": 1.54}}], "run_times": ["a search for paths on the learned potential PET-MAD-S 1.6 (113 atoms): 3,811 s on 16 vCPUs (Intel Xeon).", "r²SCAN relaxations and elastic bands in our DFT code, for a guest in a void, 17 runs (113 atoms): 23 to 149 s each on one H100.", "searches for saddles and their ends with a learned potential, and not DFT, 9 runs (113 atoms): 23 to 76 s each on one shared H100.", "a search for paths on the learned potential PET-MAD-S 1.6, 2 runs (113 atoms): 1,521 to 2,257 s each on 4 vCPUs (AMD EPYC).", "searches for lower electronic states, and single points in r²SCAN, PBEsol and RPBE, in our DFT code, 8 runs (112 to 113 atoms): 30 to 115 s each on one H100.", "r²SCAN relaxation of an element's crystal in our DFT code (4 atoms): 23 s on 8 vCPUs (AMD EPYC).", "PBEsol relaxation of an element's crystal in our DFT code (4 atoms): 18 s on 8 vCPUs (AMD EPYC).", "RPBE relaxation of an element's crystal in our DFT code (4 atoms): 18 s on 8 vCPUs (AMD EPYC).", "searches for lower electronic states, and single points in r²SCAN, PBEsol and RPBE, in our DFT code, 2 runs (112 atoms): 32 s each on one H200."]}